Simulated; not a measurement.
{"formula": "Al2Np2O5", "space_group": "P4/mmm", "property": "orbital make-up of the electronic states", "method": {"name": "r²SCAN+U (U = 1 eV on Np), with Löwdin's projections of the states", "program": "dft", "known_error": "We haven't tested it with a U on an f shell, and without a U another choice of orbitals often changes a share by 10 to 60% of itself, and typically moves a centre by 0.1 eV, or by 0.3 for an early metal's d and 0.7 for a metal's p."}, "notes": ["The DFT code projects the states on free atoms' orbitals, made orthogonal by Löwdin's method, and our own script averages over energy, so counts and shares are approximate.", "A shell's centre is the mean energy of the middle 80% of its filled states, over all its element's atoms, and its marks are the means around their 10% and 90% points. Its count includes its share of the bonds, so a formally empty shell has one too.", "What a shell has below the lowest energy that is counted, as in the 2s bands of N, O and F, is left out, so its count can be short.", "Energies are from the valence-band top, and states are counted down to −12 eV. A shell may have gaps between its marks, so its centre is a mean and needn't be a level. Weight in a distant band can pull a mark far out, and the centre too.", "The U lowers the filled states of the shell that it acts on and raises the empty ones, so these figures depend on its size.", "In reality the 5f states of Np are much changed by spin–orbit coupling and by correlation, which are left out, so their figures are only a rough guide.", "The shares of the highest filled and the lowest empty state are means over any states that are degenerate with them. Those within 0.3 eV can differ, since a flatter band nearby can outweigh that state.", "The rest of the states lies in shells that aren't named, such as most elements' outer s, or in no orbital, as between the atoms. Most metals' empty p shells aren't projected on, so their neighbours' counts and shares take in part of that weight.", "The d shell of Np is wide enough to take in part of the neighbours' states, so its weight in the filled states can be too high.", "The remaining notes are on the crystal's structure and ground state.", "The ground state's moments on neptunium are the spins alone, without the orbital moments that spin–orbit coupling brings. The real moments on neptunium, and their order, may be quite different, or they may vanish.", "r²SCAN+U can choose the wrong magnetic order, or give one to a crystal that really has none."], "caution": "The crystal's structure or ground state is in some doubt; see the notes after the results.", "values": {"filled_shells": {"Al 3p": {"electrons_per_atom": 0.8, "centre_eV": -5.88, "lower_mark_eV": -8.9, "upper_mark_eV": -0.8}, "Np 6d": {"electrons_per_atom": 1.4, "centre_eV": -5.22, "lower_mark_eV": -8.3, "upper_mark_eV": -1.0}, "Np 5f": {"electrons_per_atom": 4.3, "centre_eV": -1.39, "lower_mark_eV": -2.9, "upper_mark_eV": -0.9}, "O 2p": {"electrons_per_atom": 5.0, "centre_eV": -6.05, "lower_mark_eV": -8.6, "upper_mark_eV": -4.3}}, "shares_within_0.3_eV_of_the_valence_band_top_percent": {"Np 5f": 34, "Al 3p": 27, "O 2p": 12, "Np 6d": 9, "the rest": 18}, "shares_within_0.3_eV_of_the_conduction_band_bottom_percent": {"Np 6d": 50, "Np 5f": 37, "O 2p": 3, "Al 3p": 1, "the rest": 9}, "shares_of_the_highest_filled_state_percent": {"Np 5f": 38, "Al 3p": 35, "O 2p": 10, "Np 6d": 1, "the rest": 16}, "shares_of_the_lowest_empty_state_percent": {"Np 6d": 88, "O 2p": 2, "the rest": 10}}, "structure": {"cell": {"a": 3.751, "c": 7.38}, "sites": [["Al", "2g", 0, 0, 0.2562], ["Np", "1c", 0.5, 0.5, 0], ["Np", "1d", 0.5, 0.5, 0.5], ["O", "1a", 0, 0, 0], ["O", "4i", 0, 0.5, 0.2526]], "relaxed_in": "r²SCAN+U (U = 1 eV on Np)", "starting_structure": "a calculated one from the Open Quantum Materials Database"}, "ground_state": {"method": "r²SCAN+U", "program": "dft", "energy_above_hull_meV_per_atom": 98, "magnetic_order": "antiferromagnetic"}, "notes_on_the_results": {"notes": ["The remaining notes are on the crystal's structure and ground state.", "The lowest calculated mixture of competing phases rests on the fitted energy of Np, with which that metal's compounds can be off by 1 eV for each of its atoms. Alloys and other metal-rich compounds of Np are left out in r²SCAN+U, and one of them might lower the mixture.", "An order of the f orbitals strains the crystal by up to 0.3% and shifts atoms by up to 0.02 Å, which is averaged out in the structure that is given.", "The electrons with a U may settle in several states, and this is the lowest that a search found in this cell."]}, "run_times": {"this_property": ["r²SCAN+U single point with density of states (18 atoms, 112 k-points, 960-point k-mesh for the density of states, spin-polarised): 60 s on 16 vCPUs (Intel Xeon)."]}}